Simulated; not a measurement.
{"step": "SiCl* → Cl* + Si*", "face": "NiSi₂(111)", "about": "Part of a network of reactions for the thermal atomic layer deposition of NiSi2 on itself. The slab was cut from the crystal at rev-vdW-DF2's lattice (a = 5.437 Å), and is 10.9 Å thick, with its lowest 50% of atoms held and Si outermost. In rev-vdW-DF2 it had the lowest surface energy of 18 endings of 9 low-index faces that aren't polar, each in its smallest cell, at chemical potentials midway between those of the film's equilibria with its two neighbouring solids. In rev-vdW-DF2's tests of this slab with Cl, CO and an adatom, a finer k-mesh than the energies' moved an energy of adsorption by up to 0.02 eV (2.5%), a wider cell (where the site was the same) by 0.009 eV (1.1%), and more held layers by 0.01 eV (1.2%), where the percentages are of those energies' mean size.", "method": "Plane-wave PAW DFT in our DFT code. rev-vdW-DF2 made the structures and vibrations, from starts that learned potentials proposed, and r²SCAN+rVV10, optB88-vdW and RPBE are single points on those structures. optB88-vdW is close kin to rev-vdW-DF2, so their agreement shows little, and RPBE has no dispersion, so it binds large fragments too weakly. A star marks what is adsorbed. Each fragment is alone in its cell on a clean face, where a film that grows is crowded and rough. Energies are electronic, with no zero-point energy unless they say so. The slab is Ni36Si72, with its lowest 54 atoms held, in a cell of 1.15 nm² by 27.5 Å, with a dipole correction. Its k-mesh is 2×2 shifted for structures and 3×3 shifted for energies, which are extrapolated from a Gaussian smearing of 0.2 eV. Each energy had a search for lower electronic states. rev-vdW-DF2's also tested for a magnet, and the other methods have spin only where it found one. Wavenumbers are with the slab held still, so by the reduced mass the stretch of a bond to one of its atoms is too low, by up to about half where that atom is much the lighter. Reactants and products are each at their lowest found, and apart, from runs that aren't among those timed here. Atoms count as bonded within 1.22 times the sum of their covalent radii plus 0.1 Å, and hollows of different stacking aren't told apart.", "search": "The learned potential PET-MAD began 18 scans and 40 guesses with the bonds half made, and refined the lowest, which it also tried at 24 other places. Another learned potential climbed from 32 copies of the lowest tops. DFT tried 4 of the lowest paths, and a lower one may exist. Moves between sites and conformers are taken to be faster than the step. One calculator jumped between all these structures, which is the likely cause of any warning on its trajectory's energy.", "known_errors": ["Against 15 barriers of small molecules on Ru, Rh, Ir and NiAl, derived from measurements (three are those of functionals that match molecular beams, one of them RPBE), the mean absolute error was 0.41 eV (46% of the mean size) in rev-vdW-DF2, 0.50 (55%) in r²SCAN+rVV10, 0.35 (39%) in optB88-vdW and 0.16 (18%) in RPBE. On average rev-vdW-DF2 put the 7 from the gas 0.56 eV (77%) too low, the 5 splittings on the surface 0.29 eV (31%) too low and the 3 recombinations 0.28 eV (22%) too high. In rev-vdW-DF2, 29 differences between them of over 0.2 eV (0.87 on average) were 58% off, and 86% had the right sign. So rev-vdW-DF2 missed our pass mark (0.2 eV and 25%, with differences under 50% off and 85% right in sign). RPBE met it. Trends between faces are barely tested. No measured case had a halogen, a precursor or a large ligand, or was on Mo or a silicide.", "A random 162 steps were searched again on PET-MAD alone, about three times as hard and from another seed. In rev-vdW-DF2 its top was over 0.1 eV lower (about 14% of a typical barrier) in 24, and that much higher in 11. Only 10 of the lower ones were converged saddles that lead to the products, and those were at most 0.5 eV lower.", "As a test of the program alone, VASP made r²SCAN+rVV10 single points on the same structures for 1099 steps of smaller fragments without spin. Its barriers differed from our DFT code's by a mean 0.004 eV (0.6% of their mean size), and by at most 0.03."], "outcome": "The top is a saddle that was converged on DFT's forces, with a negative curvature along its mode. DFT relaxations from its two sides gave the structures before and after it. Those could stop at 0.05 eV/Å, so either may be a shelf and no true minimum.", "top_above_the_reactants_eV": {"rev-vdW-DF2": 0.34, "r²SCAN+rVV10": 0.38, "optB88-vdW": 0.35, "RPBE": 0.43, "range": "0.09 eV, 24% of their mean size (0.04 eV without RPBE)"}, "reaction_energy_eV": {"rev-vdW-DF2": -0.56, "r²SCAN+rVV10": -0.58, "optB88-vdW": -0.59, "RPBE": -0.55, "range": "0.04 eV, 7% of their mean size (0.03 eV without RPBE)", "signs": "agree"}, "rates": {"about": "By transition-state theory, at kT/h over the highest in free energy of the top and the two sides, with no tunnelling, diffusion or count of equivalent paths. Where two fragments meet, a constant is per site, and is to be multiplied by both coverages. The adsorbate's atoms vibrate harmonically on a rigid slab, with imaginary modes and those under 50 cm⁻¹ raised to that, which understates the entropy of what is loosely bound.", "°C": [200, 300, 400], "forward": {"rev-vdW-DF2_zero_point_change_to_the_top_eV": -0.02, "rev-vdW-DF2_prefactor_over_the_top_at_300_°C_per_s": "2.7e+12", "log10_rate_constant_per_s": {"rev-vdW-DF2": [9.0, 9.6, 10.1], "r²SCAN+rVV10": [8.5, 9.2, 9.7], "optB88-vdW": [8.9, 9.5, 10.0], "RPBE": [8.1, 8.9, 9.4], "range": [0.9, 0.7, 0.7], "range_without_RPBE": [0.5, 0.4, 0.4]}}, "backward": {"rev-vdW-DF2_zero_point_change_to_the_top_eV": -0.02, "rev-vdW-DF2_prefactor_over_the_top_at_300_°C_per_s": "6.1e+12", "log10_rate_constant_per_s": {"rev-vdW-DF2": [3.4, 5.1, 6.2], "r²SCAN+rVV10": [2.7, 4.5, 5.7], "optB88-vdW": [2.9, 4.6, 5.9], "RPBE": [2.5, 4.3, 5.6], "range": [0.9, 0.8, 0.6], "range_without_RPBE": [0.7, 0.6, 0.5]}}}, "in_rev-vdW-DF2": {"apart": {"SiCl*": "Si to 1 Ni and 2 Si", "Cl*": "Cl to 1 Si", "Si*": "Si to 1 Ni and 3 Si"}, "along_the_path": {"before": {"eV_against_the_top_on_the_structures_mesh": -0.23, "parting_Si1–Cl2_Å": 2.29, "bonded": "Si to 1 Ni and 2 Si; Cl to 1 Si"}, "top": {"eV_against_the_top_on_the_structures_mesh": 0.0, "parting_Si1–Cl2_Å": 3.57, "bonded": "Si to 1 Ni and 2 Si; Cl to 1 Si"}, "after": {"eV_against_the_top_on_the_structures_mesh": -0.04, "parting_Si1–Cl2_Å": 4.09, "bonded": "Si to 1 Ni and 4 Si; Cl to 1 Si"}}, "at_the_top": {"bonds_to_the_slab_Å": {"Si1–Si(s)": [2.39, 2.46], "Si1–Ni(s)": [2.61], "Cl2–Si(s)": [2.12]}, "bader_charge_e": -0.45, "bader_charges_e": {"Si1": 0.27, "Cl2": -0.73}, "work_function_eV": {"clean": 4.74, "with_it": 4.85}, "d_band_centre_of_the_bonded_atoms_when_clean_eV": -2.67, "largest_move_of_a_slab_atom_Å": 0.12, "wavenumbers_cm-1": "59i 68 71 187 228 296", "structure_Å": "Si1 0.00 0.00 1.43; Cl2 0.08 3.49 2.15; Ni(s) 0.07 1.40 -0.77; Si(s) -1.92 0.39 0.06; Si(s) 2.01 0.34 0.05; Si(s) 0.08 3.65 0.04"}}, "run_times": ["a search for a fragment's poses with the learned potential PET-MAD (110 atoms): 283 s on 16 vCPUs (AMD EPYC).", "a search for a step's saddles with the learned potential PET-MAD (110 atoms): 1,604 s on 16 vCPUs (AMD EPYC).", "rev-vdW-DF2 search for a saddle and its ends in our DFT code, with the learned potential PET-MAD choosing the steps, 2 runs (110 atoms): 523 to 1,329 s each on 16 vCPUs (AMD EPYC).", "rev-vdW-DF2 relaxation of a slab in our DFT code (108 atoms): 33 s on 16 vCPUs (AMD EPYC).", "rev-vdW-DF2 single point on a slab in our DFT code, with a search for lower electronic states, 3 runs (108 to 110 atoms): 26 to 334 s each on 16 vCPUs (AMD EPYC).", "r²SCAN+rVV10 single point on a slab in our DFT code, with a search for lower electronic states, 2 runs (108 to 110 atoms): 128 to 164 s each on 16 vCPUs (AMD EPYC).", "optB88-vdW single point on a slab in our DFT code, with a search for lower electronic states, 2 runs (108 to 110 atoms): 47 to 64 s each on 16 vCPUs (AMD EPYC).", "RPBE single point on a slab in our DFT code, with a search for lower electronic states, 2 runs (108 to 110 atoms): 45 to 56 s each on 16 vCPUs (AMD EPYC).", "searches for saddles and their ends with a learned potential, and not DFT (110 atoms): 10 s on one shared H100.", "rev-vdW-DF2 force constants of an adsorbate by finite differences in our DFT code (110 atoms): 267 s on 16 vCPUs (AMD EPYC)."]}